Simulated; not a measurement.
{"material": "amorphous Zr₀.₆Y₀.₄O₁.₈ on monolayer MoS₂", "family": "amorphous insulators on monolayer channels", "design": {"channel": "MoS2", "host": "Zr", "guest": "Y", "share": 0.4, "nitrogen": 0}, "what": "one cell of amorphous Zr₀.₆Y₀.₄O₁.₈", "formula": "Y14Zr21O63", "method": "Quenched from the melt with the learned potential PET-MAD, which also gave the vibrations, and relaxed with its cell in r²SCAN (our DFT code). The gap with vibrations is from one snapshot, so its difference from the gap at rest is noisy. A gap is at Γ. It passes over one filled level for every 20 anions, and up to as many empty ones that are spread over fewer than ten atoms. The optical permittivity is from r²SCAN in VASP.", "check_against_measurements": {"summary": "This method failed its check, against 20 barriers for holes by photoemission on MoS₂ and WS₂ of one or more layers. A change of insulator was 1.31 eV off (root mean square), where 0.5 was allowed and predicting no change gives 1.28. The values were 1.0 eV off, and the worst, one each of TiO₂ and ZnO, 2.5 eV. Three changes of channel on silica were 0.95 eV off, against 0.57. Six conduction edges by internal photoemission were from 0.4 eV too low to 1.4 eV too high. These figures are from before hydrogen was tethered to the anions in the melt. The channel's gap, which the barrier for electrons subtracts, is unchecked, as are the density, the permittivity and the bonds.", "properties": {}}, "caveats": ["By our own rule, a cell is partly crystallised if its cations' strongest Bragg peak is over half a perfect crystal's. Glassy ones have 0.15 to 0.4 of it, and some lie between.", "The hybrid's gaps of these glasses can miss those of real films by about 2 eV either way. Silica's is 9.9 eV against a measured 8.9 (Afanas'ev and Stesmans, 2000)."], "quench_ps": 13.8, "partly_crystallised": false, "density_g_cm3": 5.204, "optical_permittivity_zz": 4.247, "gap_ev": {"r2scan": 4.292, "hse06": 5.358, "dielectric_dependent_pbe0": 5.982, "dielectric_dependent_pbe0_with_vibrations": 5.514}, "cations": {"Y": {"anions_around": 6.571, "median_bond_angstrom": 2.278}, "Zr": {"anions_around": 6.429, "median_bond_angstrom": 2.138}}, "largest_force_left_ev_angstrom": 0.033, "structure_from_learned_potential": {"lattice_angstrom": [[10.982, 0.0, 0.0], [0.0, 10.982, 0.0], [0.0, 0.0, 10.982]], "sites_fractional": [["Y", 0.3599, 0.207, 0.6642], ["O", 0.6739, 0.7192, 0.5628], ["O", 0.3892, 0.4974, 0.9547], ["O", 0.8317, 0.7175, 0.0607], ["Y", 0.4786, 0.9129, 0.9001], ["Zr", 0.9658, 0.5044, 0.4236], ["Zr", 0.7095, 0.8948, 0.6663], ["Zr", 0.9207, 0.4029, 0.0074], ["O", 0.0615, 0.3253, 0.8703], ["O", 0.5334, 0.2038, 0.2017], ["O", 0.8016, 0.2647, 0.7106], ["Zr", 0.4523, 0.9735, 0.4974], ["O", 0.3423, 0.3925, 0.2454], ["O", 0.5595, 0.3577, 0.3859], ["O", 0.0635, 0.8874, 0.7098], ["Zr", 0.4012, 0.2282, 0.3521], ["Zr", 0.6402, 0.059, 0.1352], ["O", 0.2851, 0.8263, 0.8706], ["Y", 0.2416, 0.4955, 0.604], ["Zr", 0.4605, 0.8162, 0.1964], ["O", 0.1258, 0.5362, 0.7647], ["O", 0.2918, 0.3094, 0.5025], ["O", 0.0513, 0.8299, 0.0533], ["O", 0.8191, 0.7708, 0.7631], ["Zr", 0.6931, 0.7855, 0.3812], ["Y", 0.6573, 0.321, 0.5609], ["O", 0.069, 0.3882, 0.5538], ["O", 0.4067, 0.0188, 0.6819], ["Zr", 0.1516, 0.1685, 0.9306], ["Y", 0.2257, 0.697, 0.3604], ["Y", 0.6653, 0.6141, 0.0581], ["O", 0.3773, 0.0323, 0.3405], ["O", 0.9939, 0.0626, 0.922], ["O", 0.0247, 0.271, 0.103], ["Y", 0.9553, 0.7386, 0.2157], ["Y", 0.958, 0.0683, 0.7026], ["O", 0.7615, 0.025, 0.7844], ["Zr", 0.2122, 0.4644, 0.9029], ["O", 0.326, 0.8305, 0.5827], ["O", 0.5463, 0.2721, 0.7233], ["Y", 0.89, 0.8609, 0.9388], ["O", 0.3678, 0.591, 0.4739], ["O", 0.368, 0.6574, 0.2167], ["O", 0.7984, 0.3865, 0.4111], ["O", 0.1581, 0.1284, 0.7314], ["Zr", 0.1781, 0.0025, 0.3145], ["Zr", 0.4671, 0.7043, 0.598], ["O", 0.7739, 0.1651, 0.234], ["O", 0.1082, 0.6184, 0.5085], ["O", 0.4034, 0.9497, 0.0829], ["O", 0.2513, 0.3026, 0.0257], ["O", 0.4907, 0.1632, 0.5033], ["Zr", 0.1559, 0.383, 0.1944], ["O", 0.8685, 0.9305, 0.5687], ["Zr", 0.7498, 0.6019, 0.7263], ["Y", 0.4792, 0.534, 0.3159], ["O", 0.3929, 0.5905, 0.7133], ["O", 0.4894, 0.8008, 0.4151], ["O", 0.9532, 0.1631, 0.5279], ["O", 0.819, 0.2408, 0.9871], ["O", 0.0367, 0.3515, 0.3306], ["O", 0.8209, 0.4549, 0.1501], ["O", 0.8866, 0.5549, 0.6087], ["O", 0.0846, 0.5729, 0.2755], ["O", 0.3153, 0.3681, 0.7684], ["Zr", 0.6908, 0.208, 0.8543], ["O", 0.0917, 0.4904, 0.0477], ["Y", 0.4478, 0.337, 0.0682], ["Y", 0.9885, 0.7675, 0.5616], ["O", 0.5493, 0.7781, 0.0364], ["Y", 0.9636, 0.4013, 0.7163], ["O", 0.2161, 0.2042, 0.2954], ["Zr", 0.1114, 0.2324, 0.4589], ["O", 0.6151, 0.494, 0.6433], ["O", 0.6451, 0.9653, 0.5011], ["O", 0.5842, 0.4523, 0.1625], ["Zr", 0.5002, 0.4565, 0.803], ["O", 0.8518, 0.4953, 0.859], ["O", 0.0024, 0.0725, 0.2877], ["Zr", 0.239, 0.9372, 0.7281], ["O", 0.2837, 0.0441, 0.8993], ["O", 0.8332, 0.876, 0.3101], ["O", 0.6066, 0.9285, 0.251], ["O", 0.1931, 0.0622, 0.4908], ["O", 0.5922, 0.3465, 0.9322], ["O", 0.8676, 0.6594, 0.3875], ["O", 0.1439, 0.059, 0.1013], ["Y", 0.844, 0.0476, 0.404], ["O", 0.8032, 0.9902, 0.0677], ["O", 0.0856, 0.8443, 0.3895], ["Zr", 0.2211, 0.9047, 0.0356], ["O", 0.6204, 0.6756, 0.2582], ["O", 0.6214, 0.5897, 0.8601], ["Zr", 0.7085, 0.3458, 0.2557], ["O", 0.5858, 0.0819, 0.957], ["O", 0.2508, 0.8545, 0.2207], ["Zr", 0.9414, 0.1079, 0.1114], ["O", 0.5463, 0.8283, 0.7253]]}, "structure_after_r2scan": {"lattice_angstrom": [[10.718, -0.128, -0.111], [-0.128, 11.263, 0.027], [-0.111, 0.027, 11.021]], "sites_fractional": [["Y", 0.3496, 0.2067, 0.6577], ["O", 0.6647, 0.7177, 0.5671], ["O", 0.3946, 0.4907, 0.9511], ["O", 0.8253, 0.7207, 0.0597], ["Y", 0.4865, 0.9061, 0.9049], ["Zr", 0.9669, 0.5161, 0.4185], ["Zr", 0.712, 0.8891, 0.6688], ["Zr", 0.9207, 0.3937, 0.0017], ["O", 0.0603, 0.317, 0.8638], ["O", 0.5312, 0.2056, 0.2012], ["O", 0.8044, 0.2511, 0.7116], ["Zr", 0.4499, 0.9777, 0.5017], ["O", 0.3487, 0.3905, 0.2386], ["O", 0.5605, 0.3563, 0.3854], ["O", 0.0632, 0.892, 0.7118], ["Zr", 0.403, 0.2308, 0.3533], ["Zr", 0.6174, 0.0543, 0.136], ["O", 0.2913, 0.829, 0.8801], ["Y", 0.2439, 0.4936, 0.5983], ["Zr", 0.4655, 0.8115, 0.2018], ["O", 0.1278, 0.5263, 0.7607], ["O", 0.2923, 0.3131, 0.4946], ["O", 0.0519, 0.8308, 0.0514], ["O", 0.8231, 0.7686, 0.7633], ["Zr", 0.6934, 0.7852, 0.3863], ["Y", 0.6587, 0.3135, 0.5609], ["O", 0.0667, 0.3895, 0.544], ["O", 0.4025, 0.0246, 0.6826], ["Zr", 0.1458, 0.163, 0.9354], ["Y", 0.2287, 0.7054, 0.3613], ["Y", 0.6592, 0.6132, 0.0549], ["O", 0.3765, 0.0391, 0.3442], ["O", 0.9864, 0.0583, 0.9277], ["O", 0.0304, 0.2586, 0.0922], ["Y", 0.9502, 0.748, 0.2174], ["Y", 0.9551, 0.0719, 0.7015], ["O", 0.7616, 0.0142, 0.7889], ["Zr", 0.2144, 0.453, 0.8972], ["O", 0.3185, 0.8345, 0.5872], ["O", 0.5443, 0.2685, 0.7237], ["Y", 0.8839, 0.8655, 0.9396], ["O", 0.37, 0.5935, 0.4719], ["O", 0.3651, 0.6564, 0.2209], ["O", 0.8035, 0.3885, 0.4083], ["O", 0.1592, 0.1254, 0.7405], ["Zr", 0.1781, 0.0086, 0.3146], ["Zr", 0.4606, 0.7128, 0.5982], ["O", 0.769, 0.1641, 0.2342], ["O", 0.1105, 0.6241, 0.5102], ["O", 0.4328, 0.9593, 0.0931], ["O", 0.259, 0.2933, 0.0191], ["O", 0.4951, 0.1647, 0.5055], ["Zr", 0.1649, 0.3661, 0.1838], ["O", 0.8703, 0.9325, 0.569], ["Zr", 0.7573, 0.5987, 0.7261], ["Y", 0.4788, 0.531, 0.3162], ["O", 0.4005, 0.5884, 0.7085], ["O", 0.4794, 0.8073, 0.4167], ["O", 0.9456, 0.1678, 0.5268], ["O", 0.8162, 0.2344, 0.9893], ["O", 0.0449, 0.3678, 0.3189], ["O", 0.8284, 0.4441, 0.1458], ["O", 0.8887, 0.5528, 0.6066], ["O", 0.0692, 0.6014, 0.2788], ["O", 0.3186, 0.3688, 0.7585], ["Zr", 0.6848, 0.2048, 0.8527], ["O", 0.098, 0.4776, 0.0457], ["Y", 0.4565, 0.3368, 0.0648], ["Y", 0.9958, 0.777, 0.5572], ["O", 0.5424, 0.7699, 0.0374], ["Y", 0.9626, 0.3963, 0.7078], ["O", 0.2163, 0.2064, 0.2866], ["Zr", 0.1002, 0.2377, 0.4449], ["O", 0.6278, 0.48, 0.6478], ["O", 0.643, 0.9648, 0.5065], ["O", 0.5889, 0.4551, 0.1656], ["Zr", 0.5049, 0.4523, 0.7969], ["O", 0.8559, 0.4862, 0.8535], ["O", 0.9994, 0.0872, 0.2967], ["Zr", 0.2401, 0.9394, 0.7399], ["O", 0.2782, 0.0388, 0.9128], ["O", 0.8374, 0.8784, 0.3189], ["O", 0.6119, 0.927, 0.2605], ["O", 0.1917, 0.0801, 0.4885], ["O", 0.601, 0.3489, 0.9295], ["O", 0.8588, 0.667, 0.3939], ["O", 0.1401, 0.0504, 0.1131], ["Y", 0.8328, 0.0479, 0.4047], ["O", 0.7899, 0.9873, 0.0726], ["O", 0.0914, 0.8539, 0.3888], ["Zr", 0.2227, 0.9061, 0.0436], ["O", 0.6172, 0.6798, 0.2609], ["O", 0.6252, 0.5898, 0.857], ["Zr", 0.7127, 0.3433, 0.2549], ["O", 0.5808, 0.0852, 0.9519], ["O", 0.2623, 0.8603, 0.2218], ["Zr", 0.9285, 0.1074, 0.1156], ["O", 0.5415, 0.8347, 0.7263]]}, "run_times": ["r²SCAN and HSE06 on the channel in our DFT code, 2 runs (3 to 12 atoms): 8 to 30 s each on 16 vCPUs (AMD EPYC, Intel Xeon).", "melt, quench and vibrations of the glass with PET-MAD, 6 runs (98 atoms): 1,517 to 1,562 s each on 4 vCPUs (AMD EPYC).", "r²SCAN relaxation of the glass in our DFT code, 6 runs (98 atoms): 111 to 409 s each on 16 vCPUs (AMD EPYC).", "levels of the glass in our DFT code, once with HSE06 and twice with dielectric-dependent PBE0, 6 runs (98 atoms): 197 to 481 s each on 16 vCPUs (AMD EPYC, Intel Xeon).", "melt and quench of the film with PET-MAD, 16 runs (124 atoms): 1,610 to 2,078 s each on 4 vCPUs (AMD EPYC).", "relaxation of the sheet on the film with PET-MAD and D3, 16 runs (160 atoms): 314 to 682 s each on 4 vCPUs (AMD EPYC, Intel Xeon).", "r²SCAN+rVV10 relaxation of the stack in our DFT code, 16 runs (160 atoms): 63 to 151 s each on 16 vCPUs (AMD EPYC, Intel Xeon)."]}